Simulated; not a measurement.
{"formula": "Ga5Al4", "space_group": "I4/mmm", "property": "electric field gradients and quadrupole couplings", "method": {"name": "r²SCAN", "program": "dft", "known_error": "In our tests on 74 crystals, 83 quadrupole couplings of various elements lay typically 10% from the measured ones, and within 25% four times in five, though small ones can be far off."}, "notes": ["The gradients are for atoms at rest. Vzz is the tensor's principal value of largest size. A coupling is the size of eQVzz/h, for the isotope's tabulated quadrupole moment Q (Stone, IAEA, INDC(NDS)-0833, 2021). A site's number counts its element's sites in the structure's order."], "caution": "Some of these results are doubtful; see the notes after them.", "structure": {"cell": {"a": 8.746, "c": 3.931}, "sites": [["Ga", "2a", 0, 0, 0], ["Ga", "8i", 0.3282, 0, 0], ["Al", "8h", 0.3336, 0.3336, 0]], "relaxed_in": "r²SCAN", "starting_structure": "a calculated one from the Alexandria database"}, "values": {"sites": {"Ga1": {"Vzz_1e21_V_per_m2": -2.21, "asymmetry": 0.0, "isotope": "69Ga", "quadrupole_coupling_size_MHz": 9.13, "highest_NQR_line_MHz": 4.56}, "Ga2": {"Vzz_1e21_V_per_m2": 1.69, "asymmetry": 0.37, "isotope": "69Ga", "quadrupole_coupling_size_MHz": 7.0, "highest_NQR_line_MHz": 3.58}, "Al": {"Vzz_1e21_V_per_m2": 0.17, "asymmetry": 0.75, "Vzz_axis": "at right angles to c", "isotope": "27Al", "quadrupole_coupling_size_MHz": 0.598, "highest_NQR_line_MHz": 0.165}}}, "ground_state": {"method": "r²SCAN", "program": "dft", "energy_above_hull_meV_per_atom": 105, "magnetic_order": "none"}, "notes_on_the_results": {"notes": ["At Al, a coarser mesh of k-points changes the gradient by 8%.", "By Löwdin's projections, Al's p orbital along the axis of Vzz holds 0.62 electrons, and the two across it 0.63 each on average. These counts move charge from anions to cations, so they compare only between sites with like neighbours, and to about 0.03 electron. In our tests an imbalance of under 0.2 electron followed the gradient poorly.", "At Ga1 and Ga2, a coarser mesh of k-points may change the gradient by up to a quarter, or by 0.04 × 10²¹ V/m² where it is small."]}, "run_times": {"this_property": ["r²SCAN single point with electric field gradients (9 atoms, 3,000 k-points): 10 s on 16 vCPUs (AMD EPYC).", "r²SCAN single point with electric field gradients (9 atoms, 1,296 k-points): 16 s on 4 vCPUs (AMD EPYC).", "r²SCAN single point (9 atoms, 648 k-points): 12 s on 4 vCPUs (AMD EPYC).", "Together these used 4.5 vCPU-minutes."]}}